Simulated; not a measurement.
{"formula": "Ca3ScNi8", "space_group": "R3m", "property": "magnetic moments under pressure", "method": {"name": "r²SCAN, from cells of slightly less and more volume with the shape and atoms relaxed, at 0 K", "program": "dft", "known_error": "In our tests of r²SCAN on three strongly magnetic metals, the net moment's fall with pressure was within 12% of the measured one in two of them, but three times too small in YFe₂, and in 29 crystals whose d ln m/d ln V was 1 or more, another meta-GGA found no magnetic order in half, and typically differed by a factor of two in the rest."}, "caution": "The crystal's structure or ground state is in some doubt; see the notes after the results.", "values": {"log_moment_slope_with_log_volume": 4.92, "hydrostatic_bulk_modulus_GPa": 111}, "structure": {"cell": {"a": 4.985, "c": 24.406}, "sites": [["Ca", "3a", 0, 0, 0], ["Ca", "3a", 0, 0, 0.1249], ["Ca", "3a", 0, 0, 0.4989], ["Sc", "3a", 0, 0, 0.6241], ["Ni", "3a", 0, 0, 0.3114], ["Ni", "3a", 0, 0, 0.8119], ["Ni", "9b", 0.1649, 0.8351, 0.8979], ["Ni", "9b", 0.1693, 0.8307, 0.3924]], "relaxed_in": "r²SCAN", "starting_structure": "a calculated one from the Alexandria database"}, "ground_state": {"method": "r²SCAN", "program": "dft", "energy_above_hull_meV_per_atom": 25, "magnetic_order": "ferromagnetic", "kind_of_order_is_decided_in_this_method": false}, "notes_on_the_results": {"notes": ["With 2% less and more volume (steps of 0.02 in ln V), and the shape and atoms relaxed, in the same magnetic order, the pressure changes by +2.32 and −2.13 GPa, which is a bulk modulus of 111 GPa. Each 1% of volume changes a by 0.33% and c by 0.33%.", "The integral of the spin density's size, which is 0.17 μB per atom, changes by −10.54% when squeezed and by +9.12% when stretched, so d ln m/d ln V is 4.92. The net moment changes by −0.120 and +0.098 μB per formula unit.", "The remaining notes are on the crystal's structure and ground state.", "The magnetic order is undecided, since the lowest states are too close to rank with confidence. DFT often gives a metal weak moments that the real one lacks, so this one's may not be real."]}, "run_times": {"this_property": ["r²SCAN relaxation in a fixed cell, 5 runs (12 atoms, 500 k-points, spin-polarised): from 25 s (1 step) to 82 s (3 steps) on 16 vCPUs, summing to 4.5 min."]}}